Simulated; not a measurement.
{"formula": "CuZrF6", "space_group": "P-1", "property": "magnetic ground state among collinear orders", "method": {"name": "r²SCAN", "program": "dft", "known_error": "On insulators without a U in our tests, it told rightly whether a magnet has a net moment or is an antiferromagnet in 124 of 135, missed measured ordered moments by 0.4 μB on average, and gave an order to 9 of 22 that really have none."}, "notes": ["The moments are spins alone, and a site's is that within a sphere whose radius is about 0.4 of its atom's shortest bond.", "A label such as F1 counts that element's sites, in the structure's order."], "caution": "Some of these results are doubtful; see the notes after them.", "structure": {"cell": {"a": 5.218, "b": 5.287, "c": 5.51, "alpha": 62.32, "beta": 89.77, "gamma": 62.03}, "sites": [["Cu", "1a", 0, 0, 0], ["Zr", "1f", 0.5, 0, 0.5], ["F", "2i", 0.1414, 0.1042, 0.2429], ["F", "2i", 0.2386, 0.1133, 0.7524], ["F", "2i", 0.3823, 0.4767, 0.2623]], "relaxed_in": "r²SCAN", "starting_structure": "a calculated one from the Materials Project"}, "values": {"magnetic_order": "antiferromagnetic", "kind_of_order_is_decided_in_this_method": true, "net_moment_μB_per_formula_unit": 0.0, "site_moments_μB": {"Cu": [0.81, -0.81], "F1": [0.04, -0.04], "F2": [0.04, -0.04]}, "list_of_orders_from_another_structure_or_filling": [{"order": "the ground state's order (spins opposed in none of the Cu–Cu pairs at 5.22 Å, none at 5.29 Å and all at 5.51 Å)", "energy_meV_per_magnetic_atom": -1.3}, {"order": "spins opposed in all of the Cu–Cu pairs at 5.22 Å, all at 5.29 Å and all at 5.51 Å", "energy_meV_per_magnetic_atom": -0.3}, {"order": "spins opposed in all of the Cu–Cu pairs at 5.22 Å, none at 5.29 Å and all at 5.51 Å", "energy_meV_per_magnetic_atom": -0.3}, {"order": "parallel spins", "energy_meV_per_magnetic_atom": 0}]}, "ground_state": {"method": "r²SCAN", "program": "dft", "energy_above_hull_meV_per_atom": 44}, "notes_on_the_results": {"notes": ["By their coarse meshes of k-points, the list's energies can be several meV off.", "The runs in the list of orders had another structure, spin state or filling of the orbitals than the ground state, so their energies don't measure the coupling of its spins.", "The crystal's relaxation began in space group R-3 with 8 atoms in the primitive cell, and didn't keep that symmetry.", "Spins are parallel out to 5.41 Å, and opposed in all of the Cu–Cu pairs at 5.51 Å and in all at 5.59 Å. The spins form alternating (001) layers, 4.7 Å apart.", "This is the lowest state found from 21 collinear starts. The list's distances and energies, per Cu, are from rougher runs with fewer k-points, on one structure close to the final one. With the two compared states relaxed and with the full k-points, this state lies 1.3 meV per Cu below parallel spins. The list leaves out further states, from +0.2 up.", "The starting structure's symmetry leaves electrons in a partly filled degenerate level, so strains that split it were tried too, and led to this state.", "Parallel spins gain 243 meV per Cu on leaving the crystal's symmetry, under which the electrons share a degenerate level's orbitals equally. That comes from filling some of those orbitals rather than others, together with the distortion, and mostly from the filling if the atoms hardly move. The comparison of the orders allows for it.", "Without a U, the gap in r²SCAN of a compound with moments on an open d shell can be several times too narrow."]}}